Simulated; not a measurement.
{"formula": "CoInSn4", "space_group": "C2/c", "property": "electric field gradients and quadrupole couplings", "method": {"name": "r²SCAN", "program": "dft", "known_error": "In our tests on 74 crystals, none a known magnet or with a U, 83 quadrupole couplings lay typically 10% from the measured ones, but small ones can be far off, and in four salts with nearly degenerate d orbitals Fe's Mössbauer splittings were mostly 1.6 to 3 times too large."}, "notes": ["The gradients are for atoms at rest. Vzz is the tensor's principal value of largest size. A coupling is the size of eQVzz/h, for the isotope's tabulated quadrupole moment Q (Stone, IAEA, INDC(NDS)-0833, 2021). A site's number counts its element's sites in the structure's order.", "Spin–orbit coupling is left out, which can move the gradients at and beside In and Sn. In our tests it moved some heavy elements' by next to nothing, and Bi's in Bi₂Se₃ by over half.", "The gradients are those of the magnetic state, whose order, uneven filling of the orbitals or slight distortion can give a site a gradient or an asymmetry that the structure's symmetry forbids. Where it makes a site's atoms differ, the largest is given. An NQR line leaves out the hyperfine field of that order, which would split it.", "The remaining notes are on the crystal's structure and ground state.", "r²SCAN puts the magnetic metals Cr, Fe and Co too low in energy beside many of their compounds, so one that has been made can seem unstable, most of all where that element is among its competing phases. r²SCAN puts grey tin, the reference for Sn, about 0.1 eV per atom too far below white tin, the metal (against the real difference in Mehl et al., arXiv:2010.07168). So a metal's formation energy can be about 0.1 eV too high for each Sn atom, as our fit to measured intermetallics also finds, with a wide scatter. That changes its energy above the hull only where elemental Sn is a competing phase.", "r²SCAN can give a metal moments that are too large, or that the real one lacks, and can choose the wrong order."], "caution": "Some of these results are doubtful; see the notes after them.", "values": {"sites": {"Co": {"Vzz_1e21_V_per_m2": 0.4, "asymmetry": 0.78, "isotope": "59Co", "quadrupole_coupling_size_MHz": 4.02, "highest_NQR_line_MHz": 0.805}, "In": {"Vzz_1e21_V_per_m2": 1.88, "asymmetry": 0.14, "Vzz_axis": "towards a neighbouring Sn", "isotope": "115In", "quadrupole_coupling_size_MHz": 35.0, "highest_NQR_line_MHz": 5.83}, "Sn1": {"Vzz_1e21_V_per_m2": -15.8, "asymmetry": 0.37}, "Sn2": {"Vzz_1e21_V_per_m2": -12.1, "asymmetry": 0.62}}}, "structure": {"cell": {"a": 9.54, "b": 10.334, "c": 5.79, "beta": 92.28}, "sites": [["Co", "4e", 0, 0.0063, 0.25], ["In", "4e", 0, 0.5499, 0.25], ["Sn", "8f", 0.0973, 0.199, 0.0017], ["Sn", "8f", 0.2181, 0.0957, 0.5209]], "relaxed_in": "r²SCAN", "starting_structure": "a calculated one from the Alexandria database"}, "ground_state": {"method": "r²SCAN", "program": "dft", "energy_above_hull_meV_per_atom": 119, "magnetic_order": "ferromagnetic", "kind_of_order_is_decided_in_this_method": false}, "notes_on_the_results": {"notes": ["By Löwdin's projections, In's p orbital along the axis of Vzz holds 0.58 electrons, and the two across it 0.60 each on average. These counts move charge from anions to cations, so they compare only between sites with like neighbours, and to about 0.03 electron. In our tests an imbalance of under 0.2 electron followed the gradient poorly.", "At Co, Sn1 and Sn2, a coarser mesh of k-points may change the gradient by up to a quarter, or by 0.04 × 10²¹ V/m² where it is small.", "The remaining notes are on the crystal's structure and ground state.", "The magnetic order is undecided, since the lowest states are too close to rank with confidence."]}, "run_times": {"this_property": ["r²SCAN single point with electric field gradients, 2 runs (12 atoms, spin-polarised): 69 s (336 k-points) and 2.1 min (686 k-points) on 16 vCPUs (AMD EPYC).", "r²SCAN single point (12 atoms, 384 k-points, spin-polarised): 94 s on 16 vCPUs (AMD EPYC).", "Together these used 78 vCPU-minutes."]}}